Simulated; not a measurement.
{"title": "Diffusion of Ga through TaB₂, by Ta vacancies", "series": ["Ga in conducting borides, oxides and phosphides, on a metal's site", "Guests in TaB₂, on the Ta site"], "method": "Plane-wave PAW DFT in our DFT code, in a neutral periodic cell of the ideal crystal, of fixed size, at 0 K, with no zero-point energy or spin–orbit coupling. The learned potential PET-OMat-S 1.0 proposed starting structures, and gives none of the values. r²SCAN relaxed them with quicker settings: a 2×2×2 k-mesh, a smearing of 0.2 eV, coarser grids, larger cores for a host's late metals, and plane waves that fade out around 390 eV. r²SCAN's energies are single points at those structures, on a 6×6×5 mesh (interpolated from a coarser one) with that cutoff at 390 eV and a search for lower electronic and magnetic states, and are extrapolated from a smearing of 0.1 eV to none. PBEsol, RPBE and optB86b-vdW gave single points on the coarse mesh, with spin only where r²SCAN has moments and with those structures stretched to each one's own lattice, and take r²SCAN's correction for the mesh. Tantalum has 13 valence electrons.", "search": "The potential found 20 forms and tried 124 paths between them. r²SCAN then made 33 relaxations, screened the saddles that could matter by single points, and made 15 climbing-image elastic bands, from bent starts. No saddle's vibrations were calculated. The search allows one vacancy, within 5.6 Å of the guest, and at most one host atom on a wrong site, so it leaves out clusters of vacancies. This is diffusion through the perfect lattice, while in a real film grain boundaries are often much faster.", "definitions": "The migration barrier is the highest saddle of the lowest path found on which the guest can travel without end, over the defect's lowest form. The pair has to travel as a whole, so the vacancy must also get round the guest, or leave it and come back. A binding energy is positive where the two attract. The activation energies are the highest saddle over the lone guest on its site, with and without the cost of making the vacancy, and hold at low temperature while few guests are paired. But where a vacancy costs less than the binding energy, most guests on these sites are paired in equilibrium, so the one with equilibrium vacancies counts from the pair, and equals the migration barrier. Clusters aren't allowed for. A guest that prefers another sort of site has to pay that difference too. A removed host atom joins its own pure element (body-centred cubic Ta; α-rhombohedral B), so energies for different sites aren't for one equilibrium. A relaxation volume is by how much the defect would swell the crystal at a fixed shape (which the bulk modulus also assumes), and directions are on the conventional cell's three axes.", "known_errors": "Against measurements, the main method's activation energies with equilibrium vacancies, taken at a pure element's chemical potential or midway between the two and not at these records' narrower limits, were 51% off on average (2.25 eV, and at worst 101% too high, for Mo in MoSi₂) for 10 cases in TiC, ZrC, NbC, NiAl, MoSi₂, TiSi₂, CoSi₂ and TiN, and 9 were too high. That misses our mark for the values. The other functionals erred alike. The cell's size and the search's limits explain a part. The rest, which wasn't tested, is probably that real samples are off stoichiometry, and diffuse by clusters of defects or along boundaries. So diffusion in a real film may be many decades faster. The barrier wasn't checked apart from the other terms. In tests, a final mesh 1.6 times as dense moved 9 barriers by 0.01 eV on average (0.4% of their size, and 0.03 eV at most), and 21 vacancies' formation energies by 0.03 eV on average (1.4% of their size, and 0.13 eV at most). Cells of twice the size moved 14 barriers by 0.09 eV on average (3.0% of their size, and 0.39 eV at most), and 12 vacancies' formation energies by 0.07 eV on average (2.3% of their size, and 0.29 eV at most). VASP in our DFT code's place moved 7 barriers by 0.01 eV on average (0.3% of their size, and 0.02 eV at most), and 4 vacancies' formation energies by 0.01 eV on average (0.3% of their size, and 0.02 eV at most). The search can miss a lower path or form. Of 53 routes that a test searched again, twice as hard and with other potentials, 4 ended with a saddle or a resting form over 0.1 eV lower, and 2 with one that much higher, by up to 23% of the barrier. Binding energies are less sure in proportion. The denser mesh moved 7 of them by 0.03 eV on average (9% of their size, and 0.06 eV at most), and the larger cells moved 10 by 0.04 eV (10%, and 0.14 eV at most).", "host": {"name": "TaB₂", "structure": "AlB₂ type", "space_group": "P6/mmm (191)", "r²SCAN lattice constants, Å": [3.09, 3.09, 3.304], "r²SCAN bulk modulus, GPa": 315, "supercell": "192 sites, at least 12.36 Å from their images", "formation energy, eV per atom": {"r²SCAN": -0.68, "PBEsol": -0.71, "RPBE": -0.63, "optB86b-vdW": -0.66}, "r²SCAN mean Bader charges, e": {"Ta": 1.53, "B": -0.76}}, "values": {"migration barrier, eV": {"r²SCAN": 4.64, "PBEsol": 4.77, "RPBE": 4.35, "optB86b-vdW": 4.47}, "vacancy's formation energy, eV": {"against pure Ta": {"r²SCAN": 0.17, "PBEsol": 0.76, "RPBE": 0.18, "optB86b-vdW": 0.42}}, "binding energy of the lowest pair, eV": {"r²SCAN": 0.46, "PBEsol": 0.19, "RPBE": 0.21, "optB86b-vdW": 0.26}, "activation energy at a fixed concentration of vacancies, eV": {"r²SCAN": 4.18, "PBEsol": 4.58, "RPBE": 4.14, "optB86b-vdW": 4.21}, "r²SCAN binding energy of a pair 5.35 Å apart, partly with the quicker settings, eV": 0.04, "the path's highest hop that moves the guest": {"in which": "an atom of Ta moves 3.1 Å and the guest moves 1.56 Å", "its top over the lowest pair, eV": {"r²SCAN": 4.64, "PBEsol": 4.77, "RPBE": 4.35, "optB86b-vdW": 4.47}}, "directions": "That barrier is for travel within the (0 0 1) plane or any equivalent. A vacancy that goes further than 5.6 Å from the guest wasn't tried, and might open more directions at that barrier.", "migration barrier in all three dimensions (an upper bound), eV": {"r²SCAN": 7.28, "PBEsol": 7.49, "RPBE": 6.82, "optB86b-vdW": 7.09}, "agreement": "r²SCAN, PBEsol, RPBE and optB86b-vdW put the migration barrier from 4.35 to 4.77 eV, a spread of 9% of r²SCAN's value."}, "rates": {"about": "Each is log₁₀ of a rate in s⁻¹, as ν exp(−E/kT) with that functional's energy. ν is 3.4 THz, the frequency in a sine-shaped well of the limiting hop's r²SCAN height, length and mass. That leaves out the entropy and the number of equivalent hops, which can add two or more decades, and an error of 0.1 eV is 0.75 decades at 400 °C.", "one pair's passages over the highest saddle": {"100 °C": {"r²SCAN": -50.1, "PBEsol": -51.8, "RPBE": -46.2, "optB86b-vdW": -47.8}, "400 °C": {"r²SCAN": -22.2, "PBEsol": -23.1, "RPBE": -20.0, "optB86b-vdW": -20.9}, "800 °C": {"r²SCAN": -9.3, "PBEsol": -9.8, "RPBE": -7.9, "optB86b-vdW": -8.4}}}, "the lowest form, in r²SCAN": {"form": "The guest lies off the sites, 1.53 Å from the nearest. Empty sites: Ta (1.5 Å from the guest), Ta (1.6 Å from the guest).", "guest's nearest atoms' distances, Å": {"B": [2.0, 2.0, 2.0, 2.0]}, "guest's Bader charge, e": 0.71, "guest's Bader volume, Å³": 11.7, "guest's moment, μB": 0.0, "relaxation volume, Å³": -0.4, "atoms around the guest (x y z from it, Å)": "B -0.81 -0.44 -1.78; B -0.81 -0.44 1.78; B 0.79 0.48 1.78; B 0.79 0.48 -1.78; Ta -2.33 -1.32 0.00; Ta 2.31 1.35 0.00; B -0.77 -2.21 -1.66; B 2.30 -0.44 1.66; B 2.30 -0.44 -1.66; B -0.77 -2.22 1.66; B -2.32 0.48 -1.66; B -2.32 0.48 1.66; B 0.75 2.25 1.66; B 0.75 2.25 -1.66"}, "the highest saddle, in r²SCAN": {"on a hop in which": "an atom of Ta moves 3.1 Å and the guest moves 1.56 Å", "guest's nearest atoms' distances, Å": {"B": [2.19, 2.2, 2.34, 2.35, 2.35, 2.35, 2.6, 2.6, 2.61, 2.61], "Ta": [2.45, 2.78, 2.78]}, "guest's Bader charge, e": 0.66, "guest's Bader volume, Å³": 9.9, "guest's moment, μB": 0.0, "relaxation volume, Å³": 4.2, "atoms around the guest (x y z from it, Å)": "B 0.00 1.37 -1.71; B 0.00 1.37 1.72; B 1.54 0.46 -1.70; B -1.55 0.46 -1.70; B 1.54 0.46 1.71; B -1.54 0.46 1.71; Ta 0.00 -2.45 0.01; B 1.49 -1.36 -1.64; B -1.49 -1.36 -1.64; B 1.49 -1.36 1.65; B -1.49 -1.35 1.66; Ta 1.57 2.29 0.01; Ta -1.57 2.29 0.01; B 0.00 -2.19 -2.06; B 0.00 -2.19 2.07; Ta 3.04 -0.47 0.01; Ta -3.04 -0.47 0.01; Ta 0.00 -0.38 -3.43; Ta 0.00 -0.38 3.44"}, "path": {"about": "Energies here are r²SCAN's with the quicker settings, over form A, which is the lowest with the final ones. These hops can be repeated without end, and each round advances the guest by 1.55 Å along [1 0 0] on average.", "forms": {"A": {"energy, eV": 0.0, "form": "The guest lies off the sites, 1.53 Å from the nearest. Empty sites: Ta (1.5 Å from the guest), Ta (1.6 Å from the guest)."}}, "hops": [{"from": "A", "to": "A", "in which": "an atom of Ta moves 3.1 Å and the guest moves 1.56 Å", "top, eV": 4.54}]}, "notes_on_the_results": {"doubts": ["In r²SCAN this ideal crystal would gain by forming vacancies at any chemical potentials, so a real one probably differs from it, and nothing is given for an equilibrium."]}, "run_times": ["r²SCAN relaxation of the perfect supercell, in our DFT code (192 atoms): 106 s on 16 vCPUs (AMD EPYC).", "r²SCAN single points at the full cutoff, on the fine mesh with a search for lower electronic states, and on the coarse mesh, in our DFT code, 2 runs (191 to 192 atoms): 726 to 793 s each on 16 vCPUs (AMD EPYC).", "single points in PBEsol, RPBE, optB86b-vdW, in our DFT code, 2 runs (191 to 192 atoms): 202 to 213 s each on 8 vCPUs (AMD EPYC).", "relaxations of a reference crystal or molecule in each functional, in our DFT code, 8 runs (1 to 36 atoms): 5 to 217 s each on 8 vCPUs (AMD EPYC, Intel Xeon).", "a search for forms and paths with the learned potential PET-OMat-S 1.0, which only proposes structures (191 atoms): 2,356 s on 8 vCPUs (Intel Xeon).", "a stretch of the search for the lowest path, which is many r²SCAN relaxations and elastic bands, in our DFT code (191 atoms): 664 s on one H100.", "r²SCAN single points at the full cutoff, on the fine mesh with a search for lower electronic states, and on the coarse mesh, in our DFT code, 4 runs (191 to 192 atoms): 33 to 38 s each on one H100.", "single points in PBEsol, RPBE, optB86b-vdW, in our DFT code, 2 runs (191 to 192 atoms): 11 to 46 s each on one H100.", "a search for single sites' forms with the learned potential PET-OMat-S 1.0, which only proposes structures, 2 runs (191 to 192 atoms): 73 to 785 s each on 4 vCPUs (AMD EPYC, Intel Xeon).", "r²SCAN relaxations of one site, in our DFT code, 2 runs (191 to 192 atoms): 107 to 123 s each on 8 vCPUs (AMD EPYC, AMD EPYC 9755)."]}